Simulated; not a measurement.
{"formula": "BeH2", "space_group": "Ibam", "property": "infrared spectrum", "method": {"name": "r²SCAN, from the harmonic vibrations at Γ and the Born charges", "program": "our DFT code", "known_error": "In our tests of r²SCAN on 200 measured infrared and Raman lines of 41 crystals, half of the frequencies were within 1.6% and nine in ten within 7%, soft ones worst, but no intensity was compared with a measurement."}, "notes": ["By symmetry, the optical modes are 7Ag + 8B1g + 6B2g + 6B3g, seen in Raman spectra alone; 5B1u + 7B2u + 7B3u, seen in infrared spectra alone; and 5Au, seen in neither.", "Only a few kinds of bond are examined in naming a mode's motion, so it may also stretch others.", "The lines are at their harmonic, transverse frequencies. Stability away from Γ wasn't calculated. Intensities are areas, averaged over directions and for a mole of the formula as it's written. A relative one has the largest as 100, and is null where symmetry forbids the line. Brackets give the direction of the field that is absorbed. Only the main shares of the kinetic energy are given.", "The remaining notes are on the crystal's structure and ground state.", "The gap in r²SCAN is typically 20 to 30% too narrow, by our tests."], "caution": "Some of these results are doubtful; see the notes after them.", "structure": {"cell": {"a": 4.102, "b": 8.953, "c": 7.635}, "sites": [["Be", "4a", 0, 0, 0.25], ["Be", "8j", 0.1225, 0.1681, 0], ["H", "8j", 0.2228, 0.8109, 0], ["H", "16k", 0.2252, 0.0883, 0.1518]], "relaxed_in": "r²SCAN", "starting_structure": "a measured one from the Crystallography Open Database"}, "values": {"infrared_active_lines": 19, "strongest_line_cm-1": 1904, "its_intensity_km_per_mol": 836, "total_intensity_km_per_mol": 3059, "highest_polar_longitudinal_frequency_cm-1": 2085, "lines": [{"frequency_cm-1": 110, "symmetry": "B2g", "relative_intensity": null, "raman_active": true, "kinetic_energy": "Be 64%, H 36%"}, {"frequency_cm-1": 198, "symmetry": "B3g", "relative_intensity": null, "raman_active": true, "kinetic_energy": "Be 52%, H 48%"}, {"frequency_cm-1": 232, "symmetry": "B3g", "relative_intensity": null, "raman_active": true, "kinetic_energy": "Be 54%, H 46%"}, {"frequency_cm-1": 235, "symmetry": "Ag", "relative_intensity": null, "raman_active": true, "kinetic_energy": "Be 86%"}, {"frequency_cm-1": 253, "symmetry": "B1g", "relative_intensity": null, "raman_active": true, "kinetic_energy": "Be 84%, H 16%"}, {"frequency_cm-1": 344, "symmetry": "B3u (∥ a)", "relative_intensity": 0, "raman_active": false, "kinetic_energy": "Be 86%"}, {"frequency_cm-1": 345, "symmetry": "B1u (∥ c)", "relative_intensity": 0, "raman_active": false, "kinetic_energy": "H 69%, Be 31%"}, {"frequency_cm-1": 363, "symmetry": "B2g", "relative_intensity": null, "raman_active": true, "kinetic_energy": "Be 68%, H 32%"}, {"frequency_cm-1": 429, "symmetry": "B2u (∥ b)", "relative_intensity": 0, "raman_active": false, "kinetic_energy": "Be 85%"}, {"frequency_cm-1": 429, "symmetry": "B1g", "relative_intensity": null, "raman_active": true, "kinetic_energy": "Be 83%, H 17%"}, {"frequency_cm-1": 463, "symmetry": "Au", "relative_intensity": null, "raman_active": false, "kinetic_energy": "Be 88%"}, {"frequency_cm-1": 468, "symmetry": "B3u (∥ a)", "relative_intensity": 1, "raman_active": false, "kinetic_energy": "Be 83%, H 17%"}, {"frequency_cm-1": 479, "symmetry": "Ag", "relative_intensity": null, "raman_active": true, "kinetic_energy": "Be 89%"}, {"frequency_cm-1": 505, "symmetry": "B1g", "relative_intensity": null, "raman_active": true, "kinetic_energy": "Be 89%"}, {"frequency_cm-1": 514, "symmetry": "B2u (∥ b)", "relative_intensity": 0, "raman_active": false, "kinetic_energy": "Be 90%"}, {"frequency_cm-1": 519, "symmetry": "B3g", "relative_intensity": null, "raman_active": true, "kinetic_energy": "Be 55%, H 45%"}, {"frequency_cm-1": 534, "symmetry": "B2g", "relative_intensity": null, "raman_active": true, "kinetic_energy": "H 64%, Be 36%"}, {"frequency_cm-1": 610, "symmetry": "Au", "relative_intensity": null, "raman_active": false, "kinetic_energy": "H 99%"}, {"frequency_cm-1": 627, "symmetry": "B1u (∥ c)", "relative_intensity": 8, "raman_active": false, "kinetic_energy": "Be 53%, H 47%"}, {"frequency_cm-1": 639, "symmetry": "B3g", "relative_intensity": null, "raman_active": true, "kinetic_energy": "H 86%"}, {"frequency_cm-1": 663, "symmetry": "B3u (∥ a)", "relative_intensity": 0, "raman_active": false, "kinetic_energy": "H 89%"}, {"frequency_cm-1": 741, "symmetry": "B1u (∥ c)", "relative_intensity": 22, "raman_active": false, "kinetic_energy": "H 83%, Be 17%"}, {"frequency_cm-1": 752, "symmetry": "Au", "relative_intensity": null, "raman_active": false, "kinetic_energy": "H 98%"}, {"frequency_cm-1": 772, "symmetry": "B2u (∥ b)", "relative_intensity": 27, "raman_active": false, "kinetic_energy": "H 90%"}, {"frequency_cm-1": 777, "symmetry": "B1g", "relative_intensity": null, "raman_active": true, "kinetic_energy": "H 86%"}, {"frequency_cm-1": 851, "symmetry": "Ag", "relative_intensity": null, "raman_active": true, "kinetic_energy": "H 97%"}, {"frequency_cm-1": 857, "symmetry": "B2g", "relative_intensity": null, "raman_active": true, "kinetic_energy": "H 90%"}, {"frequency_cm-1": 1087, "symmetry": "B3u (∥ a)", "relative_intensity": 0, "raman_active": false, "kinetic_energy": "H 92%"}, {"frequency_cm-1": 1097, "symmetry": "Ag", "relative_intensity": null, "raman_active": true, "kinetic_energy": "H 93%"}, {"frequency_cm-1": 1255, "symmetry": "B2u (∥ b)", "relative_intensity": 0, "raman_active": false, "kinetic_energy": "H 88%"}, {"frequency_cm-1": 1272, "symmetry": "B2g", "relative_intensity": null, "raman_active": true, "kinetic_energy": "H 85%"}, {"frequency_cm-1": 1279, "symmetry": "B1g", "relative_intensity": null, "raman_active": true, "kinetic_energy": "H 92%"}, {"frequency_cm-1": 1288, "symmetry": "B1u (∥ c)", "relative_intensity": 4, "raman_active": false, "kinetic_energy": "H 90%"}, {"frequency_cm-1": 1308, "symmetry": "Ag", "relative_intensity": null, "raman_active": true, "kinetic_energy": "H 93%"}, {"frequency_cm-1": 1314, "symmetry": "Au", "relative_intensity": null, "raman_active": false, "kinetic_energy": "H 95%"}, {"frequency_cm-1": 1330, "symmetry": "B2u (∥ b)", "relative_intensity": 14, "raman_active": false, "kinetic_energy": "H 87%"}, {"frequency_cm-1": 1334, "symmetry": "B3u (∥ a)", "relative_intensity": 39, "raman_active": false, "kinetic_energy": "H 80%, Be 20%", "motion": "stretches Be–H"}, {"frequency_cm-1": 1336, "symmetry": "B1g", "relative_intensity": null, "raman_active": true, "kinetic_energy": "H 87%"}, {"frequency_cm-1": 1336, "symmetry": "B3g", "relative_intensity": null, "raman_active": true, "kinetic_energy": "H 82%, Be 18%", "motion": "stretches Be–H"}, {"frequency_cm-1": 1904, "symmetry": "B1u (∥ c)", "relative_intensity": 100, "raman_active": false, "kinetic_energy": "H 93%", "motion": "stretches Be–H"}, {"frequency_cm-1": 1926, "symmetry": "B2g", "relative_intensity": null, "raman_active": true, "kinetic_energy": "H 94%", "motion": "stretches Be–H"}, {"frequency_cm-1": 1943, "symmetry": "B1g", "relative_intensity": null, "raman_active": true, "kinetic_energy": "H 94%", "motion": "stretches Be–H"}, {"frequency_cm-1": 1952, "symmetry": "B2u (∥ b)", "relative_intensity": 87, "raman_active": false, "kinetic_energy": "H 94%", "motion": "stretches Be–H"}, {"frequency_cm-1": 1964, "symmetry": "Ag", "relative_intensity": null, "raman_active": true, "kinetic_energy": "H 95%", "motion": "stretches Be–H"}, {"frequency_cm-1": 1974, "symmetry": "B3u (∥ a)", "relative_intensity": 60, "raman_active": false, "kinetic_energy": "H 94%", "motion": "stretches Be–H"}, {"frequency_cm-1": 1987, "symmetry": "B2u (∥ b)", "relative_intensity": 0, "raman_active": false, "kinetic_energy": "H 98%", "motion": "stretches Be–H"}, {"frequency_cm-1": 1990, "symmetry": "B3g", "relative_intensity": null, "raman_active": true, "kinetic_energy": "H 93%", "motion": "stretches Be–H"}, {"frequency_cm-1": 1999, "symmetry": "B1g", "relative_intensity": null, "raman_active": true, "kinetic_energy": "H 97%", "motion": "stretches Be–H"}, {"frequency_cm-1": 2030, "symmetry": "Au", "relative_intensity": null, "raman_active": false, "kinetic_energy": "H 96%", "motion": "stretches Be–H"}, {"frequency_cm-1": 2033, "symmetry": "Ag", "relative_intensity": null, "raman_active": true, "kinetic_energy": "H 97%", "motion": "stretches Be–H"}, {"frequency_cm-1": 2061, "symmetry": "B3u (∥ a)", "relative_intensity": 0, "raman_active": false, "kinetic_energy": "H 95%", "motion": "stretches Be–H"}]}, "ground_state": {"method": "r²SCAN", "program": "our DFT code", "energy_above_hull_meV_per_atom": 0, "magnetic_order": "none"}, "notes_on_the_results": {"notes": ["The second strongest line, at 1952 cm⁻¹, is 87% as strong as the strongest, so a small error could make them change places.", "The Born charges, as means over directions and each element's atoms, are 1.20 for Be and −0.60 for H. A line's dipole needn't follow from the mean Born charges, since their principal values run from 0.88 to 1.41 for Be and from −1.06 to −0.36 for H.", "The remaining notes are on the crystal's structure and ground state.", "Only estimates put some other structures of this formula higher, so one may still be lower. They rest partly on a stored DFT result in ABINIT's r²SCAN, shifted by a fit to the scale of our DFT code's r²SCAN, and partly on a structure that a learned potential relaxed, and DFT didn't."]}, "run_times": {"this_property": ["Our DFT code, r²SCAN DFPT Γ-point phonons, permittivity and Born charges with their ground state (18 atoms, 81 k-points, further k-points of its own for the field's response): 14 s on 16 vCPUs (Intel Xeon)."]}}